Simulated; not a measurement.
{"formula": "Fe2(SeO3)3", "space_group": "P6_3/m", "property": "relaxed structure and ground state", "method": {"name": "PBEsol", "program": "dft", "in_general": "The crystal is relaxed with density functional theory in a plane-wave PAW code, using PBEsol, a GGA functional, with spin. DFT starts from a learned potential's guess (PET-MAD or PET-OMat) where that lies near the starting structure, and from the starting structure too where the guess goes far. A few collinear magnetic orders are tried wherever a moment survives, and the relaxation keeps the starting symmetry unless such an order lowers it. All this is at 0 K, for perfectly ordered crystals, without zero-point energy, spin–orbit coupling, a Hubbard U or long-range dispersion forces."}, "values": {"volume_Å3_per_atom": 14.2, "density_g_per_cm3": 4.12, "formation_energy_eV_per_atom": -0.948, "band_gap_eV": 0.99, "least_direct_gap_eV": 1.05, "magnetic_order": "antiferromagnetic", "net_spin_moment_μB_per_formula_unit": 0.0, "largest_atomic_spin_moment_μB": 3.6}, "structure": {"cell": {"a": 7.913, "c": 7.331}, "sites": [["Fe", "4f", "1/3", "2/3", 0.0461], ["Se", "6h", 0.3051, 0.0325, 0.25], ["O", "6h", 0.1192, 0.5243, 0.25], ["O", "12i", 0.1829, 0.764, 0.5691]], "relaxed_in": "PBEsol", "starting_structure": "a measured one from the Crystallography Open Database", "before_relaxation": {"space_group": "P6_3/m", "cell": {"a": 7.872, "c": 7.326}, "sites": [["Fe", "4f", "1/3", "2/3", 0.0461], ["Se", "6h", 0.3037, 0.0338, 0.25], ["O", "6h", 0.1197, 0.5204, 0.25], ["O", "12i", 0.1794, 0.7627, 0.5707]]}}, "measured": ["Measured at an unlisted temperature: a = 7.872 Å and c = 7.326 Å (Kovrugin et al., The Journal of Physical Chemistry C, 2016; COD 1542288). The relaxed volume is 1.1% larger. In the measured cell, the relaxed fractional coordinates put every atom within 0.04 Å of its measured place."], "notes_on_the_results": {"notes": ["Relaxed Fe₂(SeO₃)₃: space group P6_3/m, 28 atoms in the primitive cell, 14.20 Å³ per atom, 4.12 g/cm³", "Neighbours: Fe has 6 O (3 at 1.91 and 3 at 2.11 Å) [FeO₆ octahedron, uneven bonds, angles 75 to 102°]. Se has 3 O (2 at 1.71 and 1 at 1.74 Å) [SeO₃ trigonal pyramid]. O1 has 1 Se at 1.74 Å and 2 Fe at 2.11 Å. O2 has 1 Se at 1.71 Å and 1 Fe at 1.91 Å (Se–O–Fe 143°). The shortest Fe–Fe distance is 2.99 Å.", "Formation energy: −0.948 eV per atom, from hcp Fe (space group P6_3/mmc, antiferromagnetic in PBEsol, unlike the real metal; PBEsol puts this form 37 meV per atom lower than bcc Fe), trigonal Se (space group P3_121) and O₂ molecules.", "Magnetism: antiferromagnetic, with no net moment. Spins are opposed in all of the Fe–Fe pairs at 2.99 Å. The spins form alternating (111) layers, 1.7 Å apart. The moments within atomic spheres, whose radii are about 0.4 of each atom's shortest bond and so grow with it, are Fe ±3.60, O2 ±0.10 μB.", "This is the lowest state found from 12 collinear starts. On the structure relaxed from parallel spins, rougher runs with fewer k-points give the states these energies in meV per Fe, by the share of Fe–Fe pairs that are opposed: this order (all at 2.99 Å, all at 4.32 Å and none at 4.62 Å), −88; all at 2.99 Å, all at 4.32 Å and 1/3 at 4.62 Å, −81; all at 2.99 Å, all at 4.32 Å and 2/3 at 4.62 Å, −74; none at 2.99 Å, all at 4.32 Å and half at 4.62 Å, −69; parallel, 0. With each relaxed and with the full k-points, this state lies 90 meV per Fe below parallel spins. The list leaves out further states, from −68 up.", "Band gap (PBEsol): 0.99 eV, indirect, from a point near k = (0.33, 0.33, 0.11) to Γ. The least direct gap is 1.05 eV, at a point near k = (0.33, 0.33, 0.16). Here k is in the reciprocal axes of the conventional cell."]}, "run_times": {"this_calculation": ["The learned potential PET-OMat, first guess at the structure, which DFT may not use (28 atoms): 10 s on 4 vCPUs (AMD EPYC).", "PBEsol single point, 5 runs (28 atoms): from 8 s (4×4×4 k-mesh, light settings) to 32 s (3×3×3 k-mesh, spin-polarised) on 4 vCPUs, summing to 94 s.", "PBEsol single point, 11 runs (spin-polarised): from 9 s (28 atoms, 4×4×4 k-mesh, light settings) to 36 s (56 atoms, 32 k-points, light settings) on 16 vCPUs, summing to 4.0 min.", "PBEsol relaxation, 4 runs (28 atoms): from 13 s (4×4×4 k-mesh, 9 steps) to 34 s (4×4×4 k-mesh, spin-polarised, 7 steps) on 16 vCPUs, summing to 92 s.", "PBEsol single point with band energies, 2 runs (28 atoms, 5×5×5 k-mesh, spin-polarised): 17 s (bands at 45 k-points) and 20 s (bands at 58 k-points) on 16 vCPUs (AMD EPYC).", "Together these used 1.8 vCPU-hours."]}}